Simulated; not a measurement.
{"formula": "KNa4H5", "space_group": "C2/m", "property": "relaxed structure and formation energy", "method": {"name": "r²SCAN", "program": "dft", "known_error": "On compounds other than oxides and halides in our tests, it missed measured formation enthalpies by 0.06 eV per atom and volumes by 1.6% on average. Its competing phases and elements may have used any of our builds. Put on one zero, their energies agreed within 0.13 meV per atom in nine of ten, but about one magnetic run in fifty ended in another state."}, "notes": ["A learned potential took the relaxation's first steps, and DFT finished it. No distortion of lower symmetry was looked for, except any that an order of spins or orbitals brings, so the crystal may be unstable against one.", "The hull is built from a list of measured and predicted phases of these elements, in the same method. Most of those were relaxed by a learned potential and then loosely by DFT, which in a few left the potential's cell as it was.", "The formation energy leaves out zero-point energy, which matters with so much hydrogen.", "A label such as Na1 counts that element's sites, in the structure's order.", "The formation energy is relative to bcc K, bcc Na and H₂ molecules.", "Our list of phases has no other structure of this formula, so none was compared.", "The gap in r²SCAN is typically 20 to 30% too narrow, by our tests."], "values": {"formation_energy_eV_per_atom": -0.263, "energy_above_hull_meV_per_atom": 26, "cohesive_energy_eV_per_atom": 1.95, "band_gap_eV": 3.98, "gap_is_direct": false, "least_direct_gap_eV": 4.0, "density_g_per_cm3": 1.45, "volume_Å3_per_atom": 15.56, "magnetic_order": "none", "dimensions_of_bonding": 3, "is_polar": false, "nearest_neighbours_Å": {"Na–H": 2.33, "K–H": 2.64}, "neighbours": {"K": "6 H (2 at 2.64 and 4 at 2.65 Å) [KH₆ octahedron, angles 82 to 98°]", "Na1": "6 H at 2.33 to 2.71 Å [NaH₆ octahedron, uneven bonds, angles 86 to 97°]", "Na2": "6 H at 2.34 to 2.53 Å [NaH₆ octahedron, angles 86 to 93°]", "H1": "6 Na (2 at 2.42 and 4 at 2.45 Å)", "H2": "5 Na (1 at 2.34 and 4 at 2.50 Å) and 1 K at 2.64 Å", "H3": "4 Na (2 at 2.33, 1 at 2.53 and 1 at 2.71 Å) and 2 K at 2.65 Å"}, "shortest_distances_of_other_pairs_Å": {"Na–Na": 3.41, "K–K": 3.5, "K–Na": 3.53}, "lowest_mixture_of_other_formulas": [{"formula": "NaH", "space_group": "Fm-3m", "share_of_atoms": 0.8, "formation_energy_eV_per_atom": -0.288, "structure_is_from": "the Materials Project"}, {"formula": "KH", "space_group": "Fm-3m", "share_of_atoms": 0.2, "formation_energy_eV_per_atom": -0.292, "structure_is_from": "the Materials Project"}], "energy_above_that_mixture_meV_per_atom": 26}, "structure": {"cell": {"a": 11.671, "b": 3.496, "c": 8.732, "beta": 119.1}, "sites": [["K", "2a", 0, 0, 0], ["Na", "4i", 0.192, 0, 0.788], ["Na", "4i", 0.3974, 0, 0.5889], ["H", "2c", 0, 0, 0.5], ["H", "4i", 0.2079, 0, 0.3153], ["H", "4i", 0.3925, 0, 0.1213]], "relaxed_in": "r²SCAN", "before_relaxation": {"source": "a calculated one from the Alexandria database", "space_group": "C2/m", "cell": {"a": 11.654, "b": 3.495, "c": 8.705, "beta": 119.12}, "sites": [["K", "2a", 0, 0, 0], ["Na", "4i", 0.1926, 0, 0.7888], ["Na", "4i", 0.3974, 0, 0.5887], ["H", "2c", 0, 0, 0.5], ["H", "4i", 0.2075, 0, 0.315], ["H", "4i", 0.3919, 0, 0.1201]]}}, "notes_on_the_results": {"notes": ["Through its 6 H, Na1 shares edges with 9 Na, and corners with 4 Na (Na–H–Na 171 to 180°). Through its 6 H, Na2 shares edges with 10 Na, and corners with 5 Na (Na–H–Na 171 to 180°). That count leaves out K.", "The relaxed crystal is itself among the listed phases, one from Alexandria.", "No moments survive from a start with parallel spins.", "The band gap is indirect, from the zone-boundary point k = (0, 0, 0.5) to the zone-boundary point k = (0.5, 0.5, −0.5). The least direct gap lies at the zone-boundary point k = (0.5, 0.5, −0.5). Here k is in the reciprocal axes of the conventional cell."]}, "run_times": {"relaxation_and_ground_state": ["The learned potential PET-MAD, first guess at the structure, which DFT may not use (10 atoms): 14 s on 4 vCPUs (AMD EPYC).", "r²SCAN single point (10 atoms, 81 k-points, spin-polarised): 15 s on 4 vCPUs (Intel Xeon).", "r²SCAN relaxation (10 atoms, 81 k-points, 5 steps): 18 s on 4 vCPUs (Intel Xeon).", "r²SCAN relaxation (10 atoms, 288 k-points, 2 steps): 4 s on 16 vCPUs (Intel Xeon).", "r²SCAN single point with band energies (10 atoms, 81 k-points, bands at 133 k-points): 6 s on 16 vCPUs (Intel Xeon).", "r²SCAN single point with band energies, 2 runs (10 atoms, 81 k-points): 8 s (bands at 51 k-points) and 15 s (bands at 59 k-points) on 4 vCPUs (Intel Xeon).", "Together these used 7.3 vCPU-minutes."]}}